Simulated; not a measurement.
{"formula": "NiTeO4", "space_group": "Imma", "property": "magnetic ordering temperature, exchange couplings and magnons", "method": {"name": "r²SCAN+U (U = 2.4 eV on Ni) fit to collinear orders' energies, with a classical Monte Carlo", "program": "The DFT code and UppASD 6.0.2", "known_error": "On oxides and fluorides with a U it was mostly too low, and came within a quarter of the measured ordering temperature for 7 of 9 in our first test but only 1 of 11 in a second, where it gave 0.1 to 2 times the measured one, and it was far too high for a ferromagnetic iodide."}, "notes": ["The couplings are from the energies of collinear orders, with the relaxed crystal held. 15 runs were made, in cells of up to 24 atoms. The k-meshes have 32 to 64 points.", "The magnons are from linear spin-wave theory without anisotropy.", "The Curie–Weiss temperature is much rougher than an ordering temperature, and can have the wrong sign where couplings compete.", "A coupling's neighbours are the number of such pairs that an atom of its first site has, on average.", "With the same couplings, quantum spins S would have mean-field and Curie–Weiss temperatures (S + 1)/S times as large as these classical ones.", "With a U the couplings and magnons may still be too strong. Classical spins order too low, which can hide that in the temperature.", "The values leave out spin–orbit coupling.", "The remaining notes are on the crystal's structure and ground state.", "In our tests on oxides of divalent Mn or Ni, the gap in r²SCAN with a U was mostly too narrow, by up to 1.8 eV.", "r²SCAN+U can choose the wrong magnetic order, or give one to a crystal that really has none."], "caution": "The crystal's structure or ground state is in some doubt; see the notes after the results.", "values": {"neel_temperature_K": 28, "mean_field_temperature_K": 40, "curie_weiss_temperature_K": -1.9, "model_keeps_the_order": true, "magnon_bandwidth_meV": 16, "fastest_magnon_speed_km_per_s": 3.5, "slowest_magnon_speed_km_per_s": 2.4, "mean_spins_with_what_they_induce_μB": {"Ni": 2.0}, "chief_couplings": [{"pair": "Ni–Ni", "distance_Å": 3.01, "neighbours": 2, "spins": "parallel", "J_meV": 2.75}, {"pair": "Ni–Ni", "distance_Å": 5.27, "neighbours": 4, "spins": "opposed", "J_meV": 0.01}, {"pair": "Ni–Ni", "distance_Å": 6.01, "neighbours": 2, "spins": "parallel", "J_meV": -0.22}, {"pair": "Ni–Ni", "distance_Å": 6.07, "neighbours": 4, "spins": "opposed", "J_meV": -1.36}, {"pair": "Ni–Ni", "distance_Å": 6.07, "neighbours": 2, "spins": "parallel", "J_meV": -0.07}, {"pair": "Ni–Ni", "distance_Å": 6.07, "neighbours": 4, "spins": "opposed", "J_meV": -0.02}, {"pair": "Ni–Ni", "distance_Å": 6.78, "neighbours": 4, "spins": "parallel", "J_meV": 0.0}]}, "structure": {"cell": {"a": 6.013, "b": 6.079, "c": 8.602}, "sites": [["Ni", "4c", 0.25, 0.25, 0.25], ["Te", "4a", 0, 0, 0], ["O", "8h", 0, 0.0224, 0.2174], ["O", "8i", 0.2192, 0.25, 0.0024]], "relaxed_in": "r²SCAN+U (U = 2.4 eV on Ni)", "starting_structure": "a calculated one from the Alexandria database"}, "ground_state": {"method": "r²SCAN+U", "program": "dft", "energy_above_hull_meV_per_atom": 169, "magnetic_order": "antiferromagnetic"}, "notes_on_the_results": {"notes": ["They are fitted to E = −Σ J e·e over pairs of unit vectors, so a positive J favours parallel spins. There are 7 couplings, out to 6.8 Å, which take in those of longer bonds. The fit misses the energies by 0.00 meV per spin, where those energies span 11 meV per spin.", "All of one atom's couplings add up to: Ni +10.4 meV. In such a sum each counts as positive where it favours this order. In the model, parallel spins lie 5.4 meV per spin above this order, with the structure held.", "In the model this order is stable against every small turn, so no spiral, canting or other order lies lower.", "The remaining notes are on the crystal's structure and ground state.", "The crystal lies 169 meV per atom above another structure of this formula, one from the Materials Project in space group P2_1/c."]}, "run_times": {"this_property": ["r²SCAN+U single point, 14 runs (spin-polarised): from 15 s (12 atoms, 4×4×4 k-mesh) to 40 s (24 atoms, 32 k-points) on 4 vCPUs (AMD EPYC), summing to 6.5 min.", "r²SCAN+U single point (24 atoms, 32 k-points, spin-polarised): 15 s on 16 vCPUs (AMD EPYC).", "UppASD, classical Heisenberg Monte Carlo temperature scan with the model's ground state and spin waves (4 spins and 44 couplings per cell, supercells of some thousands of spins): 21 s on 16 vCPUs (AMD EPYC).", "Together these used 36 vCPU-minutes."]}}